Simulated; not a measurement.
{"formula": "Ta4NbRh5", "space_group": "P4/mmm", "property": "relaxed structure and formation energy", "method": {"name": "r²SCAN", "program": "dft", "known_error": "On alloys and other crystals with few anions or none in our tests, it missed measured formation enthalpies by 0.05 eV per atom and volumes by 1.5% on average. Its competing phases and elements may have used any of our builds. Put on one zero, their energies agreed within 0.13 meV per atom in nine of ten, but about one magnetic run in fifty ended in another state."}, "notes": ["A learned potential took the relaxation's first steps, and DFT finished it. No distortion of lower symmetry was looked for, except any that an order of spins or orbitals brings, so the crystal may be unstable against one.", "The values with spin–orbit coupling rest on a further run, with no atom moved. All the others leave it out.", "The hull is built from a list of measured and predicted phases of these elements, in the same method. Most of those were relaxed by a learned potential and then loosely by DFT, which in a few left the potential's cell as it was.", "In our tests the cohesive energies of 22 transition metals missed by 0.4 eV per atom on average, and a compound carries its elements' errors in proportion.", "The states at the Fermi level are averaged over about 0.1 eV.", "A label such as Ta1 counts that element's sites, in the structure's order.", "The formation energy is relative to bcc Ta, bcc Nb and fcc Rh.", "Our list of phases has no other structure of this formula, so none was compared."], "values": {"formation_energy_eV_per_atom": -0.493, "energy_above_hull_meV_per_atom": 27, "cohesive_energy_eV_per_atom": 7.04, "band_gap_eV": 0.0, "states_at_fermi_level_per_eV_per_atom": 0.71, "unenhanced_sommerfeld_coefficient_mJ_per_K2_per_mol_of_atoms": 1.68, "density_g_per_cm3": 14.15, "volume_Å3_per_atom": 15.62, "magnetic_order": "none", "formation_energy_with_spin_orbit_eV_per_atom": -0.494, "band_gap_with_spin_orbit_eV": 0.0, "states_at_fermi_level_with_spin_orbit_per_eV_per_atom": 0.72, "dimensions_of_bonding": 3, "is_polar": false, "nearest_neighbours_Å": {"Ta–Rh": 2.76, "Nb–Rh": 2.8}, "neighbours": {"Ta1": "8 Rh (4 at 2.76 and 4 at 2.78 Å) and 4 Ta at 2.86 Å [cuboctahedron]", "Ta2": "8 Rh at 2.78 Å and 4 Ta at 2.86 Å [cuboctahedron]", "Nb": "8 Rh at 2.80 Å and 4 Nb at 2.86 Å [cuboctahedron]", "Rh1": "8 Ta at 2.78 Å and 4 Rh at 2.86 Å [cuboctahedron]", "Rh2": "4 Ta at 2.76 Å, 4 Nb at 2.80 Å and 4 Rh at 2.86 Å [cuboctahedron]", "Rh3": "8 Ta at 2.78 Å and 4 Rh at 2.86 Å [cuboctahedron]"}, "shortest_distances_of_other_pairs_Å": {"Ta–Nb": 3.83}, "lowest_mixture_of_other_formulas": [{"formula": "TaRh2", "space_group": "I4_1/amd", "share_of_atoms": 0.6, "formation_energy_eV_per_atom": -0.633, "structure_is_from": "our own calculations"}, {"formula": "Ta3Nb3Rh2", "space_group": "Pmm2", "share_of_atoms": 0.267, "formation_energy_eV_per_atom": -0.342, "structure_is_from": "OQMD"}, {"formula": "Ta3Rh", "space_group": "Pm-3n", "share_of_atoms": 0.133, "formation_energy_eV_per_atom": -0.364, "structure_is_by_analogy": true}], "energy_above_that_mixture_meV_per_atom": 27}, "structure": {"cell": {"a": 2.857, "c": 19.133}, "sites": [["Ta", "2g", 0, 0, 0.2002], ["Ta", "2g", 0, 0, 0.4001], ["Nb", "1a", 0, 0, 0], ["Rh", "1d", 0.5, 0.5, 0.5], ["Rh", "2h", 0.5, 0.5, 0.1016], ["Rh", "2h", 0.5, 0.5, 0.3002]], "relaxed_in": "r²SCAN", "before_relaxation": {"source": "a calculated one from the Alexandria database", "space_group": "P4/mmm", "cell": {"a": 2.889, "c": 19.141}, "sites": [["Ta", "2g", 0, 0, 0.2004], ["Ta", "2g", 0, 0, 0.4002], ["Nb", "1a", 0, 0, 0], ["Rh", "1d", 0.5, 0.5, 0.5], ["Rh", "2h", 0.5, 0.5, 0.1017], ["Rh", "2h", 0.5, 0.5, 0.3003]]}}, "notes_on_the_results": {"notes": ["No lower state came from starting with parallel or opposed spins. The first, coarse run had moments, which died in the relaxation."]}, "run_times": {"relaxation_and_ground_state": ["The learned potential PET-MAD, first guess at the structure, which DFT may not use (10 atoms): 16 s on 4 vCPUs (AMD EPYC).", "r²SCAN single point, 11 runs: from 9 s (10 atoms, 196 k-points, light settings) to 40 s (20 atoms, 98 k-points, spin-polarised, light settings) on 4 vCPUs (AMD EPYC), summing to 3.9 min.", "r²SCAN relaxation, 3 runs (10 atoms, 5 steps): from 13 s to 15 s (both of those: 242 k-points, spin-polarised) on 16 vCPUs (AMD EPYC), summing to 42 s.", "r²SCAN single point with band energies (10 atoms, 288 k-points, bands at 155 k-points): 12 s on 16 vCPUs (AMD EPYC).", "r²SCAN single point with density of states (10 atoms, 162 k-points, 1,296-point k-mesh for the density of states): 22 s on 4 vCPUs (AMD EPYC).", "r²SCAN+SOC single point with density of states (10 atoms, 162 k-points, 1,296-point k-mesh for the density of states): 33 s on 16 vCPUs (AMD EPYC).", "Together these used 41 vCPU-minutes."]}}